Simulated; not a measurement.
{"formula": "BaPb2SnBr8", "space_group": "P2/m", "property": "refractive index and optical absorption", "method": {"name": "r²SCAN with spin–orbit coupling, by independent particles, with the shift that would give HSE06's gap without the coupling, and without excitons, local fields or phonons", "program": "dft", "known_error": "In our tests it missed 15 measured gaps of compounds of Tl, Pb or Bi by 0.4 eV on average, mostly too low, and eight refractive indices were 4% too high."}, "notes": ["Each transition is smeared by 0.1 eV, which limits how well an onset is placed.", "In our tests on five halides of Tl or Pb, HSE06's gap with the coupling was 0.4 to 1.0 eV narrower than the measured one.", "The remaining notes are on the crystal's structure and ground state.", "Without spin–orbit coupling, the gap in r²SCAN+rVV10 of a halide of Tl or Pb is typically about 10% too narrow.", "With spin–orbit coupling a gap in r²SCAN+rVV10 is usually too narrow, so it needn't be nearer the real one than the gap without."], "values": {"refractive_index_at_long_wavelengths": 2.14, "electronic_permittivity": 4.6, "refractive_index_at_589_nm": 2.3, "refractive_index_at_589_nm_by_polarisation": {"at 17° from c": 2.29, "along b": 2.29, "at 17° from a": 2.34}, "birefringence_at_long_wavelengths": 0.05, "birefringence_at_589_nm": 0.049, "abbe_number": null, "onset_of_direct_absorption_at_1_per_μm_eV": 2.71, "onset_above_band_gap_eV": 0.29, "onset_of_direct_absorption_at_10_per_μm_eV": 3.22, "direct_absorption_at_589_nm_per_μm": 0, "efficiency_of_an_ideal_solar_cell_0.5_μm_thick_by_direct_absorption_percent": 7.4}, "structure": {"cell": {"a": 6.975, "b": 9.168, "c": 6.97, "beta": 90.46}, "sites": [["Ba", "1a", 0, 0, 0], ["Pb", "2l", 0.5, 0.2579, 0.5], ["Sn", "1b", 0, 0.5, 0], ["Br", "2m", 0.2547, 0, 0.6214], ["Br", "2n", 0.2424, 0.5, 0.6472], ["Br", "4o", 0.259, 0.2675, 0.1396]], "relaxed_in": "r²SCAN+rVV10", "starting_structure": "a calculated one from the Alexandria database"}, "ground_state": {"method": "r²SCAN+rVV10", "program": "dft", "energy_above_hull_meV_per_atom": 73, "magnetic_order": "none"}, "notes_on_the_results": {"notes": ["Every transition is moved up by 0.39 eV, which without the coupling would make the least direct gap 3.18 eV, as in HSE06. The coupling narrows r²SCAN's least direct gap by 0.47 eV, to 2.32 eV, which the shift makes 2.71 eV. It narrows r²SCAN's band gap by 0.46 eV, and the same change turns the 2.88 eV in HSE06 into 2.43 eV.", "Some polarisation reaches 1 per μm at 2.71 eV, and at 2.80 eV all of them do, a spread of 0.08 eV. The first polarisation lies at 33° from a and the last along b, 90° apart.", "Up to 10 eV, the mean ε₂, smoothed by 0.1 eV, has peaks of 5.8 at 4.9 eV and 5.1 at 6.1 eV.", "The mean index rises by 0.1903 from 656 to 486 nm, for an Abbe number of 6.9, which doesn't count, since the crystal absorbs at or near those wavelengths.", "Sunlight (AM1.5G) offers 7.2 mA/cm² above the band gap of 2.43 eV, of which a film 500 nm thick on a mirror, with no reflection at its front, absorbs 3.8 by direct transitions. With only the radiative loss of a perfect absorber with that gap, a film's efficiency would be 7.4%.", "Without the coupling, by the same functional and shift, absorption would reach 1 per μm at 3.20 eV, which is 0.32 eV above its band gap of 2.88 eV; the spread between polarisations would be 0.24 eV; the index at 589 nm would be 2.22; the Abbe number would be 11.8; a film's efficiency would be 2.5%."]}, "run_times": {"this_property": ["r²SCAN single point, 2 runs (12 atoms): 22 s (24 k-points) and 39 s (96 k-points) on 4 vCPUs (Intel Xeon).", "r²SCAN single point with band energies, 2 runs (12 atoms, 24 k-points): 12 s (bands at 45 k-points) and 17 s (bands at 66 k-points) on 16 vCPUs (Intel Xeon).", "r²SCAN single point with band energies (12 atoms, 24 k-points, bands at 20 k-points): 29 s on 4 vCPUs (Intel Xeon).", "HSE06 single point with band energies (12 atoms, 24 k-points, bands at 6 k-points): 19 s on 16 vCPUs (Intel Xeon).", "r²SCAN+SOC single point with band energies (12 atoms, 24 k-points, with a search for the band edges over many further k-points): 27 s on 16 vCPUs (Intel Xeon).", "r²SCAN+SOC single point with independent-particle optics (12 atoms, 64 k-points, 512-point k-mesh for the optics, 270 bands): 8.4 min on 16 vCPUs (Intel Xeon).", "r²SCAN single point with independent-particle optics (12 atoms, 64 k-points, 512-point k-mesh for the optics, 135 bands): 2.4 min on 16 vCPUs (Intel Xeon).", "r²SCAN single point with independent-particle optics (12 atoms, 36 k-points, 18-point k-mesh for the optics, 135 bands, k·p interpolation between the k-points): 2.4 min on 4 vCPUs (Intel Xeon).", "Together these used 3.5 vCPU-hours."]}}